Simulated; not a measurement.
{"formula": "La2AgBiS5", "space_group": "Pnma", "property": "refractive index and optical absorption", "method": {"name": "r²SCAN by independent particles, moved to HSE06's gap, without excitons, local fields, phonons or spin–orbit coupling", "program": "dft", "known_error": "In our tests on 54 crystals with direct gaps over 1.2 eV, it missed the refractive index measured below the gap by 3% on average, while Abbe numbers were about a quarter too high, and absorption near the edge was often only half the measured."}, "notes": ["If p, d or f levels of Bi form a band edge, spin–orbit coupling mixes them, which can brighten a weak or forbidden transition, though not one that parity forbids, and can shrink the spread between polarisations. r²SCAN misplaces the f levels of La, so the transitions from or to them are unreliable.", "The onsets share the error of HSE06's gap. In our tests on 56 compounds of Tl, Pb or Bi, HSE06 without spin–orbit coupling missed the measured gap by 0.5 eV on average, and was usually too wide.", "The remaining notes are on the crystal's structure and ground state.", "r²SCAN puts Cu's and Ag's filled d levels too high, so such a compound's gap is typically 0.6 to 1.1 eV too narrow, and can close.", "With spin–orbit coupling a gap in r²SCAN is usually too narrow, so it needn't be nearer the real one than the gap without."], "caution": "Some of these results are doubtful; see the notes after them.", "structure": {"cell": {"a": 12.074, "b": 4.033, "c": 17.684}, "sites": [["Ag", "4c", 0.1057, 0.25, 0.0061], ["La", "4c", 0.1217, 0.25, 0.405], ["La", "4c", 0.4583, 0.25, 0.3182], ["Bi", "4c", 0.2022, 0.25, 0.6375], ["S", "4c", 0.2, 0.25, 0.8817], ["S", "4c", 0.2416, 0.25, 0.2318], ["S", "4c", 0.3903, 0.25, 0.0299], ["S", "4c", 0.4214, 0.25, 0.5928], ["S", "4c", 0.49, 0.25, 0.8021]], "relaxed_in": "r²SCAN", "starting_structure": "a guess, made by putting other elements into another crystal's structure, and relaxing or resizing it with learned potentials"}, "values": {"refractive_index_at_long_wavelengths": 2.9, "electronic_permittivity": 8.38, "refractive_index_at_589_nm": 3.26, "refractive_index_at_589_nm_by_polarisation": {"along a": 3.34, "along b": 3.25, "along c": 3.18}, "birefringence_at_long_wavelengths": 0.079, "birefringence_at_589_nm": 0.163, "abbe_number": null, "onset_of_direct_absorption_at_1_per_μm_eV": 2.26, "onset_above_band_gap_eV": 0.35, "onset_of_direct_absorption_at_10_per_μm_eV": 2.9, "direct_absorption_at_589_nm_per_μm": 0.21, "efficiency_of_an_ideal_solar_cell_0.5_μm_thick_by_direct_absorption_percent": 15.1}, "ground_state": {"method": "r²SCAN", "program": "dft", "energy_above_hull_meV_per_atom": 0, "magnetic_order": "none"}, "notes_on_the_results": {"notes": ["Every transition is moved up by 0.37 eV, which makes the least direct gap 1.93 eV, as in HSE06. That is also its band gap, to within 0.02 eV.", "The transition across r²SCAN's least direct gap, at Γ, is forbidden or nearly so: its Kane energy 2|p|²/m is under 0.01 eV. The first transition at that point whose mean Kane energy is 1 eV or more lies 1.33 eV higher.", "Direct absorption that is under 1 per μm, but can still matter in a thick piece, begins at the least direct gap of 1.93 eV.", "Some polarisation reaches 1 per μm at 2.23 eV, and at 2.42 eV all of them do, a spread of 0.19 eV. By axis, it is first reached at 2.23 eV along a, 2.42 eV along b and 2.36 eV along c.", "Up to 9 eV, the mean ε₂, smoothed by 0.1 eV, has a peak of 13 at 3.9 eV.", "Light of 589 nm lies above the direct gap, so the index there is the real part of a complex one, which we haven't tested and which can change fast with the wavelength. The mean index rises by 0.3442 from 656 to 486 nm, for an Abbe number of 6.6, which doesn't count, since the crystal absorbs at or near those wavelengths.", "Sunlight (AM1.5G) offers 16.8 mA/cm² above the band gap of 1.91 eV, of which a film 500 nm thick on a mirror, with no reflection at its front, absorbs 10.3. With only the radiative loss of a perfect absorber with that gap, a film's efficiency would be 15.1%.", "Spin–orbit coupling, which is left out, narrows the least direct gap by 0.18 eV, and may move the onsets by as much. The absorption at 589 nm could then be much stronger.", "The remaining notes are on the crystal's structure and ground state.", "The ground state's band edges weren't searched for again with spin–orbit coupling, so its gap with that may be too wide."]}, "run_times": {"this_property": ["HSE06 single point with band energies (36 atoms, 10 k-points, bands at 8 k-points): 56 s on 32 vCPUs (AMD EPYC).", "r²SCAN single point with independent-particle optics (36 atoms, 24 k-points, 426 bands, k·p interpolation between the k-points): 6.0 min on 4 vCPUs (AMD EPYC).", "r²SCAN single point with independent-particle optics (36 atoms, 24 k-points, 1 k-point for the optics, 157 empty bands): 40 s on 16 vCPUs (AMD EPYC).", "Together these used 64 vCPU-minutes."]}}